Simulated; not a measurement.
{"formula": "Rb2GeS3", "space_group": "C2/m", "property": "point defect", "of": {"defect": "Co on Ge's site"}, "method": {"name": "r²SCAN+rVV10 supercell at one k-point, searched from several starting structures in PBEsol, corrected for its size, and set against HSE06's band edges", "program": "VASP 6.6.1, with our DFT code for the band edges and the permittivity, and pydefect 0.10.1 for the correction", "known_error": "Twenty-nine levels of Ti to Cu, nearly all in tetrahedral semiconductors, were 0.2 eV from measured ones on average, but both in gaps of over 3.5 eV were 0.8 too high; formation energies were 0.5 eV off for Schottky and Frenkel pairs, nearly all in halides, and a like calculation of neutral oxygen vacancies was 0.8 eV off."}, "notes": ["Charges from +3 to −3 were calculated, in a supercell of 48 atoms whose images lie 11.8 Å apart. There, at one mean-value k-point, away from Γ, VASP relaxed 36 defect structures with PBEsol, and then, with r²SCAN+rVV10, the best at each charge that the defect held. A relaxation stops, often at its first step in the second functional, once it is predicted to gain under 4 meV more in the first or 8 meV in the second, and that gain is counted. One that runs out of steps may have up to 50 meV left. The size correction (after Kumagai and Oba) uses a static permittivity of 6.2 to 7.6 by axis.", "Only the nearest neighbours are listed, so longer bonds may be left out.", "The remaining notes are on the crystal's structure and ground state.", "The gap in r²SCAN+rVV10 is typically 20 to 30% too narrow, by our tests."], "caution": "Some of these results are doubtful; see the notes after them.", "values": {"stable_charges": null, "transition_levels": null, "formation_energy_with_fermi_level_at_valence_band_top_eV": null, "formation_energy_with_fermi_level_in_mid_gap_eV": null}, "structure": {"cell": {"a": 13.328, "b": 6.864, "c": 9.581, "beta": 124.89}, "sites": [["Rb", "4i", 0.082, 0, 0.3626], ["Rb", "4i", 0.3059, 0, 0.1844], ["Ge", "4i", 0.3804, 0, 0.8144], ["S", "4g", 0, 0.2552, 0], ["S", "4i", 0.2035, 0, 0.7739], ["S", "4i", 0.3873, 0, 0.5949]], "relaxed_in": "r²SCAN+rVV10", "starting_structure": "a measured one from the Crystallography Open Database"}, "ground_state": {"method": "r²SCAN+rVV10", "program": "our DFT code", "energy_above_hull_meV_per_atom": 0, "magnetic_order": "none"}, "notes_on_the_results": {"notes": ["The band edges are HSE06's, by our DFT code, 3.4 eV apart. Aligned by the mean electrostatic potential, HSE06's valence-band top lies 0.43 eV below r²SCAN+rVV10's, and its conduction-band bottom 0.33 eV above r²SCAN+rVV10's, whose gap is 2.64 eV with the supercell's settings. Unless it is said below, a deep level stays put while those edges move, so its depth changes by that edge's shift.", "The defect's levels aren't settled, since at a charge of +3 the whole cell rearranged. Started from the same rearrangement, the perfect supercell gains nothing that matters in PBEsol, so the rearrangement is the defect's own, and reaches too far for this cell.", "The study goes on without counting those runs of the defect, so none of the numbers below is settled. That leaves no calculated state at a charge of +3, though one there may be stable. It may lie far lower, so any formation energy below may be far too high, and any charge beyond those that were calculated is a guess. As the Fermi level rises through the gap, the defect's charge goes from +1 to 0, then −1, then −2. (+1/0) lies 0.66 eV above the valence-band top and 2.73 eV below the conduction-band bottom. (0/−1) lies 1.43 eV above the valence-band top and 1.96 eV below the conduction-band bottom. (−1/−2) lies 3.10 eV above the valence-band top and 0.29 eV below the conduction-band bottom.", "At a charge of −1, with four unpaired electrons and 75% of the atoms' spin on one Co, it has 4 S at 2.15 to 2.36 Å, where Ge had 4 S at 2.16 to 2.30 Å. At a charge of −2, with three unpaired electrons and 88% of the atoms' spin on one Co, it has 4 S at 2.24 to 2.39 Å, where Ge had 4 S at 2.16 to 2.30 Å. At a charge of 0, with three unpaired electrons and 76% of the atoms' spin on one Co, it has 4 S at 2.09 to 2.23 Å, where Ge had 4 S at 2.16 to 2.30 Å. At a charge of +1, it has 4 S at 2.03 to 2.10 Å, where Ge had 4 S at 2.16 to 2.30 Å.", "Formation energy, not settled: 0.74 eV with the Fermi level in mid-gap (0.35 eV at the valence-band top and −1.25 eV at the conduction-band bottom), under the conditions of growth that favour the defect most, with chemical potentials, counted from the elements at 0 K, of −0.89 eV for Co and −1.58 eV for Ge, in equilibrium with solid CoS₂ from the Materials Project and solid Rb₄GeS₄ (structure by analogy). Where the energy is below zero, the defect would form until it had moved the Fermi level.", "At a charge of 0 the defect can capture an electron from the conduction-band bottom, which frees 1.96 eV. Its luminescence isn't settled, since its levels aren't, so these numbers are only for information. The atoms then move, by 3.7 amu^½ Å in mass-weighted distance, and give 0.71 eV to phonons, so the emission peaks at 1.26 eV. Of that relaxation, 0.23 eV is the correction for the cell's size, mostly for the ions' polarisation beyond it. The motion and its forces are only those within the cell. By the forces that set off that motion, the phonons' mean energy is 34 meV, and so the Huang–Rhys factor is 21. That makes the band 0.36 eV wide at half its height in the cold, and 0.48 eV at 300 K. The two states' parabolas cross 0.56 eV up, which is the classical barrier to capture without light. Any error in HSE06's gap passes into these energies.", "At a charge of +3 at least one starting structure didn't settle, or rearranged the whole cell, and is left out. Where Co has a partly filled d or f shell, its levels are less sure, since r²SCAN misplaces such a shell. The spin isn't settled, since with two unpaired electrons the charge of +1 lies only about 0.07 eV higher than with none; and with one unpaired electron the charge of 0 lies only about 0.10 eV higher than with three. That near the conduction-band bottom, and at so high a charge, (−1/−2) may not lie in the gap at all, given the error of the correction for the cell's size.", "These further numbers aren't settled. A state at a charge of +3 isn't counted, since the whole cell rearranged. If it is counted, then by r²SCAN+rVV10's own states, at +3, +2, +1, 0, −1, −2 and −3, the uncounted state at a charge of +3 misses being stable by 0.77 eV.", "The remaining notes are on the crystal's structure and ground state.", "Learned potentials relaxed some other structures of this formula and put them higher, and DFT didn't calculate them, so one may still be lower."]}, "run_times": {"this_property": ["Our DFT code, r²SCAN single point, 2 runs (12 atoms): 7 s (30 k-points) and 13 s (108 k-points) on 4 vCPUs (AMD EPYC).", "Our DFT code, r²SCAN single point with band energies (12 atoms, 30 k-points, bands at 69 k-points): 7 s on 16 vCPUs (AMD EPYC).", "Our DFT code, r²SCAN single point with band energies (12 atoms, 30 k-points, bands at 11 k-points): 9 s on 4 vCPUs (AMD EPYC).", "Our DFT code, HSE06 single point with band energies (12 atoms, 30 k-points, bands at 2 k-points): 1.7 min on 16 vCPUs (Intel Xeon).", "Our DFT code, r²SCAN single point with band energies (12 atoms, 60 k-points, bands at 4 k-points): 12 s on 4 vCPUs (Intel Xeon).", "Our DFT code, r²SCAN DFPT Γ-point phonons, permittivity and Born charges with their ground state (12 atoms, 45 k-points, further k-points of its own for the field's response): 37 s on 16 vCPUs (Intel Xeon).", "pydefect, finite-size charge corrections, 42 runs: 2 to 3 s each on 4 vCPUs, summing to 88 s.", "Its runs, timed or not, include those on the perfect crystal, and any on an element, but not those behind its hull of competing phases."]}}